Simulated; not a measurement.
{"formula": "TlCrF4", "space_group": "C2/c", "property": "effective masses", "method": {"name": "r²SCAN+U without spin–orbit coupling or phonons, as the bare bands' conductivity masses, averaged over each edge's carriers at 300 K", "program": "The DFT code and BoltzTraP2 26.3.1"}, "notes": ["A carrier's mass is the harmonic mean over directions.", "The distance to the next band is the least at one k-point, among the states within 0.1 eV of the edge.", "The moments are held in their order, which a real crystal may have lost at 300 K. Another order, even of nearly the same energy, can halve or double a heavy mass.", "Values are capped at 50 mₑ. A heavier mass is only rough, and the interpolation's noise can make it far too light.", "These masses can depend strongly on the U, and with the same U two codes differed by a quarter in one of our tests. Real carriers in such a crystal may hop as small polarons, which are left out.", "Coordinates of k are in the reciprocal axes of the conventional cell.", "The remaining notes are on the crystal's structure and ground state.", "In our tests on five chlorides and bromides, the gap in r²SCAN with a U was up to 1.5 eV too narrow. We have tested no fluoride, whose gap may be several eV too narrow.", "r²SCAN+U can choose the wrong magnetic order, or give one to a crystal that really has none."], "caution": "Some of these results are doubtful; see the notes after them.", "values": {"electron_mass_mₑ": 1.7, "electron_masses_by_direction_mₑ": {"along b": 1.1, "along c": 1.2, "normal to the bc plane": "over 50"}, "electron_density_of_states_mass_mₑ": 3.3, "effective_density_of_conduction_states_at_300_K_per_cm3": 1.5e+20, "conduction_bottom_at": "Γ", "distance_to_the_next_conduction_band_of_its_spin_eV": 0.77, "hole_mass_mₑ": 4.8, "hole_masses_by_direction_mₑ": {"at 13° from the normal to the bc plane": 2.6, "along b": 6.8, "at 13° from c": 12}, "hole_density_of_states_mass_mₑ": 8.5, "effective_density_of_valence_states_at_300_K_per_cm3": 6.2e+20, "valence_top_at": "zone-boundary point k = (0.5, 0.5, −0.5)", "distance_to_the_next_valence_band_of_its_spin_eV": 0.01}, "structure": {"cell": {"a": 13.883, "b": 5.204, "c": 5.223, "beta": 111.88}, "sites": [["Tl", "4e", 0, 0.2373, 0.25], ["Cr", "4c", 0.25, 0.25, 0], ["F", "8f", 0.1082, 0.3349, 0.8392], ["F", "8f", 0.2199, 0.0582, 0.2773]], "relaxed_in": "r²SCAN+U (U = 1 eV on Cr)", "starting_structure": "a calculated one, made by putting other elements into a structure from the Materials Project or the Crystallography Open Database and relaxing it with the learned potential PET-OMat"}, "ground_state": {"method": "r²SCAN+U", "program": "dft", "energy_above_hull_meV_per_atom": 0, "magnetic_order": "antiferromagnetic"}, "notes_on_the_results": {"notes": ["Electrons, whose edge lies at Γ: 1.10 mₑ along b, 1.16 along c and 360 normal to the bc plane, with a harmonic mean of 1.69. Their density-of-states mass, with all bands and valleys, is 3.29 mₑ. At the edge's own wavevector, the next band of its spin lies 0.81 eV higher. Among the states within 0.1 eV of the edge, that vertical distance falls to about 0.77 eV.", "HSE06 puts the valence top near k = (0.5, 0.25, 0), so the holes' masses may differ from these.", "The remaining notes are on the crystal's structure and ground state.", "In rougher runs, whose k-points may differ, another magnetic order lies only 2.5 meV per Cr above the one that is given, and has a gap in r²SCAN+U that is about 0.3 eV narrower."], "on_the_method": {"known_error": "We have no test on magnets or on bands as narrow as its holes', whose masses depend strongly on the functional and the U, and whose real carriers often hop as small polarons."}}, "run_times": {"this_property": ["r²SCAN+U single point with band energies, 5 runs (12 atoms, 200 k-points, spin-polarised): from 26 s (bands at 320 k-points) to 53 s (bands at 303 k-points) on 16 vCPUs, summing to 2.9 min.", "BoltzTraP2, band interpolation and Boltzmann transport (12 atoms, 6 bands, 678 irreducible k-points): 13 s on 4 vCPUs (AMD EPYC).", "Together these used 48 vCPU-minutes."]}}